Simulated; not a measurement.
{"formula": "Ba2Ce2O5", "space_group": "C2/m", "property": "Bader charges", "method": {"name": "r²SCAN+U (U = 1 eV on Ce), with Bader's analysis of the density", "program": "our DFT code", "known_error": "In our tests on over 100 crystals, our DFT code's and VASP's mean charges of an element differed by 0.01 e in the median, and by about 0.3 e at most, in perchlorates, where our DFT code's match a calculation with all the electrons."}, "notes": ["A Bader charge is not an oxidation state: in a salt it's usually smaller, and in an alloy it also counts how the atoms share the space.", "Our own script averages the atoms' charges, and gives any maximum of the density on a bond between two like atoms of a non-metal or metalloid to those atoms.", "The remaining notes are on the crystal's structure and ground state.", "In our tests on UO₂, CeO₂ and CeF₃, the gap in r²SCAN+U was about 1 to 3 eV too narrow (against the measured gaps in Chen and Kaltsoyannis, J. Phys. Chem. C 126, 11426, 2022; Lukens et al., Chemical Science, 2023; and Itoh et al., Journal of Luminescence, 2009).", "r²SCAN+U can choose the wrong magnetic order, or give one to a crystal that really has none."], "caution": "The crystal's structure or ground state is in some doubt; see the notes after the results.", "values": {"mean_charges_e": {"Ba": 1.5, "Ce": 2.05, "O": -1.42}, "mean_basin_volumes_Å3": {"Ba": 24.9, "Ce": 19.1, "O": 17.0}}, "structure": {"cell": {"a": 12.916, "b": 4.41, "c": 7.367, "beta": 124.52}, "sites": [["Ba", "4i", 0.3701, 0, 0.0149], ["Ce", "4i", 0.1097, 0, 0.4107], ["O", "2a", 0, 0, 0], ["O", "4i", 0.1207, 0, 0.7401], ["O", "4i", 0.3446, 0, 0.63]], "relaxed_in": "r²SCAN+U (U = 1 eV on Ce)", "starting_structure": "a calculated one from the Alexandria database"}, "ground_state": {"method": "r²SCAN+U", "program": "our DFT code", "energy_above_hull_meV_per_atom": 35, "magnetic_order": "antiferromagnetic", "kind_of_order_is_decided_in_this_method": false}, "notes_on_the_results": {"notes": ["The remaining notes are on the crystal's structure and ground state.", "The magnetic order is undecided, since the lowest states are too close to rank with confidence.", "The gap depends on the order: in r²SCAN+U and on the same k-points, another state, with a net moment of 2.0 μB per formula unit, has a gap that is 0.09 eV narrower."]}, "run_times": {"this_property": ["Our DFT code, r²SCAN+U single point with Bader charges (18 atoms, 120 k-points, spin-polarised): 74 s on 16 vCPUs (Intel Xeon)."]}}